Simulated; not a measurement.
{"formula": "Fe4GaSb12", "space_group": "Im-3", "property": "electric field gradients and quadrupole couplings", "method": {"name": "r²SCAN", "program": "dft", "known_error": "In our tests on 74 crystals, none a known magnet or with a U, 83 quadrupole couplings lay typically 10% from the measured ones, but small ones can be far off, and in four salts with nearly degenerate d orbitals Fe's Mössbauer splittings were mostly 1.6 to 3 times too large."}, "notes": ["The gradients are for atoms at rest. Vzz is the tensor's principal value of largest size. A coupling is the size of eQVzz/h, for the isotope's tabulated quadrupole moment Q (Stone, IAEA, INDC(NDS)-0833, 2021).", "Spin–orbit coupling is left out, which can move the gradients at and beside Sb. In our tests it moved some heavy elements' by next to nothing, and Bi's in Bi₂Se₃ by over half.", "The gradients are those of the magnetic state, whose order, uneven filling of the orbitals or slight distortion can give a site a gradient or an asymmetry that the structure's symmetry forbids. Where it makes a site's atoms differ, the largest is given. An NQR line leaves out the hyperfine field of that order, which would split it.", "The remaining notes are on the crystal's structure and ground state.", "r²SCAN puts the magnetic metals Cr, Fe and Co too low in energy beside many of their compounds, so one that has been made can seem unstable, most of all where that element is among its competing phases.", "r²SCAN can give a metal moments that are too large, or that the real one lacks, and can choose the wrong order."], "caution": "Some of these results are doubtful; see the notes after them.", "values": {"sites": {"Fe": {"Vzz_1e21_V_per_m2": 6.08, "asymmetry": 0.0}, "Ga": {"Vzz_1e21_V_per_m2": 0.0}, "Sb": {"Vzz_1e21_V_per_m2": -19.1, "asymmetry": 0.65, "Vzz_axis": "along ⟨100⟩", "isotope": "121Sb", "quadrupole_coupling_size_MHz": 251, "highest_NQR_line_MHz": 70.4}}}, "structure": {"cell": {"a": 9.217}, "sites": [["Fe", "8c", 0.25, 0.25, 0.25], ["Ga", "2a", 0, 0, 0], ["Sb", "24g", 0, 0.158, 0.337]], "relaxed_in": "r²SCAN", "starting_structure": "a calculated one from the Alexandria database"}, "ground_state": {"method": "r²SCAN", "program": "dft", "energy_above_hull_meV_per_atom": 103, "magnetic_order": "antiferromagnetic"}, "notes_on_the_results": {"notes": ["By Löwdin's projections, Sb's p orbital along the axis of Vzz holds 1.23 electrons, and the two across it 1.05 each on average. These counts move charge from anions to cations, so they compare only between sites with like neighbours, and to about 0.03 electron. In our tests an imbalance of under 0.2 electron followed the gradient poorly.", "At Fe, a coarser mesh of k-points may change the gradient by up to a quarter, or by 0.04 × 10²¹ V/m² where it is small."]}, "run_times": {"this_property": ["r²SCAN single point with electric field gradients, 2 runs (34 atoms, spin-polarised): 72 s (5×5×5 k-mesh) and 96 s (128 k-points) on 16 vCPUs (Intel Xeon).", "r²SCAN single point (34 atoms, 128 k-points, spin-polarised): 2.0 min on 16 vCPUs (Intel Xeon).", "Together these used 77 vCPU-minutes."]}}